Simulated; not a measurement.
{"material": "amorphous SiTe", "nominal_atomic_percent": {"Si": 50.0, "Te": 50.0}, "how_its_cells_were_made": "A learned potential (a NEP) cooled 6 melts of about 100 atoms (starting temperature 1200 K) at 0.7 K/ps, under 0.3 GPa, and another, PET-MAD, annealed them. VASP, in r²SCAN+rVV10 without spin, then relaxed each glass's atoms and volume at 0 K. The melts were cooled under a load, which was chosen to bring six trial glasses near their measured densities. So fast a quench leaves more disorder than a real glass has, and the composition may really crystallise or unmix.", "cell": "Number 4 of 6. One cell's values scatter about the glass's.", "atoms_in_the_cell": {"Si": 50, "Te": 50}, "structure": {"method": "A learned potential's quench, last relaxed in r²SCAN+rVV10 by our DFT code.", "cubic_cell_side_angstrom": 14.756, "positions_angstrom": {"Si": [[4.09, 11.83, 5.41], [11.18, 10.54, 8.77], [11.85, 4.94, 0.04], [4.63, 5.99, 3.79], [3.76, 4.23, 14.51], [13.75, 0.81, 9.76], [8.38, 5.34, 2.36], [0.08, 2.75, 0.2], [9.08, 14.08, 7.0], [5.51, 14.56, 7.66], [2.8, 6.19, 10.66], [5.44, 4.07, 12.77], [3.38, 10.16, 14.32], [11.1, 11.8, 4.41], [11.94, 12.29, 11.57], [7.43, 1.06, 7.12], [2.3, 2.24, 14.35], [1.32, 6.16, 8.86], [11.94, 12.69, 9.26], [5.79, 12.29, 7.05], [4.23, 13.56, 1.49], [10.23, 14.27, 9.04], [4.44, 4.25, 2.06], [13.4, 7.53, 7.38], [12.3, 1.78, 2.89], [8.87, 10.65, 8.73], [5.21, 9.85, 4.74], [4.8, 1.28, 4.53], [10.93, 14.59, 2.71], [11.86, 9.26, 6.9], [9.26, 8.64, 11.54], [14.24, 4.98, 0.12], [7.21, 1.01, 10.77], [3.62, 8.54, 7.58], [10.33, 4.5, 3.5], [7.64, 11.72, 10.4], [1.71, 7.09, 12.56], [14.37, 0.35, 12.05], [8.67, 13.86, 10.78], [9.01, 10.73, 4.97], [14.33, 4.63, 9.04], [8.12, 11.89, 6.84], [14.32, 6.29, 12.97], [2.77, 6.38, 14.49], [2.85, 0.77, 1.39], [3.34, 2.39, 3.05], [2.32, 6.71, 6.82], [8.99, 6.69, 12.9], [11.33, 7.02, 0.84], [14.56, 1.85, 2.35]], "Te": [[7.03, 2.43, 5.08], [11.95, 12.33, 2.11], [11.1, 14.2, 5.39], [2.8, 11.39, 1.72], [0.71, 14.29, 1.94], [3.46, 0.81, 6.6], [11.38, 1.71, 9.53], [5.96, 8.44, 6.69], [8.89, 7.7, 0.49], [12.98, 8.29, 14.13], [5.37, 11.3, 9.34], [10.16, 13.54, 12.84], [7.7, 10.32, 12.54], [11.71, 9.62, 11.13], [3.82, 4.86, 5.97], [3.49, 8.25, 3.6], [7.09, 6.47, 4.16], [4.35, 11.91, 12.8], [10.62, 4.81, 12.55], [4.3, 8.09, 10.01], [3.87, 3.89, 10.76], [4.94, 0.22, 10.09], [12.95, 1.49, 13.8], [4.72, 8.0, 14.65], [12.08, 2.92, 5.07], [7.25, 10.41, 3.18], [2.45, 10.7, 7.07], [14.17, 12.63, 12.67], [1.07, 6.29, 1.65], [6.83, 3.56, 1.48], [10.64, 3.11, 1.3], [1.12, 2.98, 4.19], [9.79, 8.43, 5.7], [8.61, 8.13, 9.17], [6.79, 6.05, 11.85], [6.08, 13.03, 14.63], [14.17, 13.44, 8.42], [5.74, 13.97, 3.46], [0.08, 8.34, 9.3], [13.16, 10.69, 5.32], [8.78, 0.15, 1.75], [11.97, 6.5, 3.2], [1.51, 9.59, 12.68], [0.25, 7.21, 5.44], [2.09, 0.8, 12.28], [12.13, 5.46, 8.07], [0.51, 2.38, 8.43], [7.94, 2.69, 9.01], [14.08, 4.24, 11.5], [6.89, 1.98, 13.08]]}}, "density": {"method": "The volume that VASP's r²SCAN+rVV10 gave after the learned potential's quench.", "known_error": "It was about 4% under the measured density in 32 chalcogenide glasses and films.", "g_per_cm3": 4.02}, "thermal_conductivity": {"method": "Calculated by the harmonic theory of Allen and Feldman, in r²SCAN+rVV10 without spin, by our plane-wave PAW DFT code. That relaxed the cell's atoms again at its volume, to 0.003 eV/Å, and found its force constants by perturbation theory, at 300 eV and Γ. They were interpolated to 4×4×4 wavevectors, with the long-ranged forces of the Born charges. A mode's diffusivity sums its couplings to the others by the heat flux, and we gave that sum's delta function a Gaussian's standard deviation of 0.48 meV, which is four spacings of the lower half of the modes. The modes have Bose–Einstein statistics, and the structure is frozen at every temperature. Anharmonicity, the long free paths of sound waves, any electrons' heat and a film's interfaces are left out.", "known_error": "It usually reads low, and it failed its check on changes. For about 35 chalcogenide glasses and films at room temperature, it gave a median of about 0.75 of the measured value, and 0.6 to 1.15 for eight in ten. Most bulk selenides read about 0.7, as did Ge₂Sb₂Te₅, the best-measured film, while one laboratory's films and two Te-rich glasses mostly read high. It followed the changes among bulk Ge–Ga–Se glasses, but among like tellurides it did worse than assuming none. Other temperatures are unchecked, and many such glasses soften or crystallise below 600 K.", "at_300_k_w_per_m_k": 0.134, "along_x_y_and_z_at_300_k_w_per_m_k": [0.13, 0.148, 0.123], "by_temperature_w_per_m_k": {"100 K": 0.115, "150 K": 0.124, "200 K": 0.129, "250 K": 0.132, "300 K": 0.134, "400 K": 0.135, "500 K": 0.136, "600 K": 0.137}}, "dielectric_response": {"method": "Perturbation theory in r²SCAN+rVV10 by our DFT code, on one shifted k-point, with the ions' part from the harmonic modes at Γ. One soft mode can dominate that part in a cell.", "known_error": "These weren't checked against measurements, and defect levels in a quenched cell's gap can inflate them. In 99 chalcogenide cells the electronic constant was a median 6% above that of a method in VASP, and the static one 9%. In this cell, the program warned that the k-points may be too few for this response.", "electronic_dielectric_constant": 9.79, "static_dielectric_constant": 12.2, "mean_born_charges_e": {"Si": 1.05, "Te": -1.05}}, "run_times": ["r²SCAN+rVV10 relaxation, perturbation theory with a field and Allen–Feldman sums in our DFT code (100 atoms): 835 s on 16 vCPUs (AMD EPYC)."]}